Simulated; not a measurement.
{"material": "amorphous SiO₂/largely crystalline HfO₂ with an oxide layer of Pr", "family": "dipole layers between amorphous silica and largely crystalline hafnia", "design": {"dopant": "Pr", "codopant": null, "share": 50}, "added_cations_1e14_per_cm2": {"Pr": 7.26}, "method": "Learned potentials made this structure. NEP89 quenched the two films, and PET-MAD relaxed them, and then, with every mass set to 25 u, melted the middle of the stack at 5000 K, held it at 3200 K for 4.5 ps, cooled it to 1400 K in 9 ps and then to 100 K, and relaxed it. r²SCAN in our DFT code at 500 eV (PAW, Γ point, dipole correction) then relaxed it for up to 12 steps, towards 0.12 eV/Å. Atoms tagged 0 stayed where the potentials put them, and those tagged 2 moved as one body. The undoped stacks' and crystalline oxides' values were calculated beforehand in our DFT code, with the same PAW files. A threshold shift is the vacuum step of a blank, which is the same stack with a layer of HfO₂, less this stack's. The learned potential is poor for open 4f shells, so it melted La in place of Pr, and only the DFT relaxation tells the two apart. There Pr is trivalent, with its 4f electrons held in the core, so their levels are left out of the gap.", "check_against_measurements": "This method missed its check: for six elements, differences between mean shifts were 0.32 V off, where 0.25 was allowed and predicting no change gives 0.44. That supports a large change's direction, and not its size. The other quantities are unchecked. No measured shift was compared for Pr.", "limits": "There is no silicon channel, gate metal or fixed charge, and the layer was put at the interface by hand. The potentials have no explicit long-range electrostatics. PET-MAD's energies favour large dipoles more than r²SCAN's do, so it probably exaggerates differences between layers. The slab's free faces can set its gap. The melt's height is fixed by an assumed volume for each oxide, which the added thickness mostly repeats.", "note": "This is one small glass. Its step scatters from glass to glass by 0.6 to 1.2 V, depending on the layer, so only the mean of many is a prediction. A state's shares are as our DFT code divides it among the atoms, and another division would give other shares.", "caution": "Some of these results are doubtful; see the notes after them.", "zero_of_the_shifts": "The blank only adds HfO₂ to HfO₂, which should shift nothing, yet its vacuum step lies 0.26 ± 0.05 V from that of the stack with no layer, for an unknown cause. So the zero of these shifts is unsure by about that much, and those from the blank were mostly more negative than the measured ones.", "threshold_shift_of_all_cells_V": {"mean": -0.682, "standard_error": 0.071, "cells": 128, "mean_from_the_stack_with_no_layer": -0.417}, "r2SCAN": {"vacuum_step_hafnia_less_silica_eV": 0.699, "slab_gap_eV": 3.124, "highest_filled_state_shares": {"O": 0.94, "Si": 0.0, "Hf": 0.05, "Pr": 0.01}, "lowest_empty_state_shares": {"O": 0.51, "Si": 0.08, "Hf": 0.0, "Pr": 0.4}, "threshold_shift_V": -2.05, "largest_force_left_eV_per_angstrom": 0.097, "dopants": {"Pr": {"effective_coordination_number": 5.29, "oxygen_bond_angstrom": 2.407, "share_of_its_oxygens_on_Si": 0.34, "share_of_its_oxygens_on_Hf": 0.71}}, "Si_O_Si_bridges": 42, "oxygens_on_one_Si": 12, "O_O_bonds": 0}, "structure_from_the_learned_potentials": {"cell_angstrom": [10.5, 10.5, 29.0], "elements": "O O O O Si O O Si O Si O Si O O O O O Si Si O O Si Si Si O Si O O O Si O O O Si Si O O O Si O Si O O Si O Si O O Si O O O O O Si O O O O O O Si O Si Si O O O Si O O Si O O Hf O O O O O Hf O Hf Hf O O O Hf Hf O Hf Hf O O Hf Hf O O O O O O O O O Hf O O Hf Hf O O O O O O O Hf O O O Hf Hf Hf O Hf Hf O O O Hf O O O Hf O O O Hf O Hf O Hf O O Pr O O O Pr Pr Pr O Pr O O O Pr O O Pr O Pr O", "tags": "11101010110011101010101001111111010100000111000000000001100111001111000111221212221211212222211111112212122121221211212111211122221221122111212211111111111111111111", "positions_angstrom": [[2.471, 5.133, 11.584], [7.486, 7.838, 9.804], [0.792, 3.056, 12.18], [5.884, 2.443, 5.472], [10.301, 2.458, 11.005], [0.564, 1.267, 5.387], [0.304, 10.402, 14.334], [8.22, 1.629, 8.272], [8.819, 5.812, 9.125], [2.087, 5.534, 10.056], [4.979, 0.571, 7.237], [3.121, 4.092, 7.654], [6.421, 8.293, 12.108], [0.337, 9.366, 9.709], [0.484, 7.654, 14.043], [8.508, 2.124, 5.232], [9.787, 6.272, 11.62], [9.2, 8.319, 5.849], [1.572, 8.51, 9.002], [8.0, 7.351, 5.243], [5.452, 0.735, 9.863], [5.835, 0.018, 8.49], [6.376, 7.246, 10.89], [1.862, 1.843, 8.749], [3.276, 1.653, 5.603], [4.367, 8.077, 8.887], [8.107, 2.064, 9.768], [3.23, 4.941, 9.045], [0.673, 4.85, 9.712], [1.092, 9.127, 13.699], [9.239, 3.791, 10.906], [1.782, 7.091, 9.784], [7.012, 6.582, 7.52], [9.768, 5.301, 10.393], [3.934, 6.487, 6.141], [3.111, 9.072, 9.187], [9.583, 1.3, 7.468], [5.411, 6.386, 5.447], [4.66, 1.943, 6.421], [0.157, 7.94, 5.2], [6.974, 6.236, 5.919], [8.905, 9.191, 11.817], [3.068, 1.752, 9.842], [1.815, 4.205, 12.797], [1.915, 0.639, 7.657], [9.534, 1.0, 5.865], [1.792, 3.168, 7.786], [2.84, 7.321, 5.282], [8.152, 7.243, 8.48], [7.395, 0.229, 8.084], [2.162, 9.77, 5.396], [4.149, 7.168, 7.583], [7.429, 4.682, 5.6], [3.195, 5.057, 6.366], [1.643, 8.293, 5.779], [7.998, 8.253, 14.182], [4.892, 7.221, 10.166], [9.048, 9.944, 5.598], [7.467, 2.858, 7.514], [1.062, 9.402, 12.094], [5.905, 2.49, 14.575], [7.619, 9.144, 12.859], [4.41, 3.12, 7.511], [1.981, 0.748, 6.012], [4.417, 1.598, 10.797], [0.531, 2.086, 9.616], [5.627, 8.959, 8.467], [4.292, 0.901, 12.239], [7.337, 3.072, 5.906], [9.196, 7.953, 7.452], [1.437, 8.235, 7.376], [10.28, 9.86, 11.237], [7.271, 5.845, 19.581], [0.384, 8.42, 20.19], [2.226, 0.536, 23.372], [0.474, 6.934, 23.797], [1.071, 5.068, 13.95], [2.23, 9.783, 21.788], [9.344, 8.803, 17.834], [5.727, 9.79, 21.785], [9.225, 0.537, 23.37], [5.727, 7.263, 21.986], [9.328, 9.591, 19.688], [5.726, 0.54, 23.369], [4.619, 5.94, 19.095], [1.319, 8.773, 16.435], [5.726, 2.013, 21.979], [5.711, 4.365, 19.575], [7.478, 8.377, 22.268], [7.477, 4.494, 23.742], [5.726, 5.789, 23.373], [0.478, 3.122, 22.27], [3.978, 4.494, 23.745], [0.755, 0.266, 19.329], [7.21, 3.282, 15.993], [10.489, 1.911, 18.516], [3.691, 7.559, 16.266], [10.357, 5.688, 18.696], [6.676, 5.044, 15.02], [7.524, 8.654, 20.134], [0.477, 4.492, 23.742], [9.227, 7.258, 21.976], [9.133, 3.759, 15.288], [7.48, 6.937, 23.796], [3.309, 0.884, 15.184], [7.477, 3.126, 22.268], [2.227, 7.255, 21.982], [9.522, 6.453, 16.227], [3.975, 8.375, 22.272], [10.266, 4.63, 16.742], [7.477, 9.744, 23.744], [0.475, 9.742, 23.739], [8.682, 0.898, 19.054], [2.227, 2.005, 21.981], [3.303, 10.172, 18.086], [4.139, 8.486, 20.174], [3.974, 6.935, 23.8], [2.322, 9.244, 19.562], [9.228, 2.008, 21.981], [8.95, 3.567, 17.942], [4.055, 3.369, 20.06], [3.268, 9.536, 16.208], [3.976, 3.126, 22.27], [2.293, 6.818, 14.961], [1.504, 5.863, 16.587], [0.374, 7.472, 17.574], [2.226, 5.786, 23.374], [5.726, 4.541, 21.787], [3.976, 1.685, 23.796], [3.978, 9.744, 23.746], [5.142, 0.698, 14.068], [7.476, 1.687, 23.794], [9.224, 9.786, 21.785], [0.22, 3.326, 20.068], [5.872, 7.571, 19.427], [9.228, 4.535, 21.784], [0.476, 1.684, 23.8], [6.102, 3.425, 17.755], [8.948, 4.632, 19.703], [6.176, 8.205, 17.67], [9.226, 5.788, 23.368], [7.408, 3.195, 20.146], [0.478, 8.372, 22.268], [2.229, 4.534, 21.789], [5.111, 3.07, 11.002], [1.35, 1.951, 15.052], [1.195, 3.27, 17.394], [10.348, 1.165, 16.64], [2.069, 7.421, 18.738], [8.927, 10.092, 15.897], [2.297, 5.052, 19.273], [6.518, 1.265, 18.686], [5.184, 9.602, 15.279], [5.084, 4.396, 13.262], [3.94, 6.084, 14.129], [6.626, 5.717, 11.376], [7.33, 1.287, 16.598], [9.21, 6.095, 13.874], [9.938, 0.949, 11.489], [2.967, 3.353, 13.526], [6.814, 3.953, 9.791], [2.622, 8.852, 14.179], [5.84, 7.299, 15.599], [7.023, 0.048, 13.374]]}, "structure_after_r2SCAN": {"cell_angstrom": [10.5, 10.5, 29.0], "elements": "O O O O Si O O Si O Si O Si O O O O O Si Si O O Si Si Si O Si O O O Si O O O Si Si O O O Si O Si O O Si O Si O O Si O O O O O Si O O O O O O Si O Si Si O O O Si O O Si O O Hf O O O O O Hf O Hf Hf O O O Hf Hf O Hf Hf O O Hf Hf O O O O O O O O O Hf O O Hf Hf O O O O O O O Hf O O O Hf Hf Hf O Hf Hf O O O Hf O O O Hf O O O Hf O Hf O Hf O O Pr O O O Pr Pr Pr O Pr O O O Pr O O Pr O Pr O", "tags": "11101010110011101010101001111111010100000111000000000001100111001111000111221212221211212222211111112212122121221211212111211122221221122111212211111111111111111111", "positions_angstrom": [[2.497, 5.262, 11.518], [7.494, 7.869, 9.78], [0.894, 3.147, 12.138], [5.884, 2.443, 5.472], [10.37, 2.514, 11.014], [0.564, 1.267, 5.387], [0.552, 10.483, 14.132], [8.22, 1.629, 8.272], [8.807, 5.804, 9.098], [2.104, 5.614, 9.998], [4.979, 0.571, 7.237], [3.121, 4.092, 7.654], [6.538, 8.307, 12.11], [0.383, 9.484, 9.593], [0.778, 7.738, 13.857], [8.508, 2.124, 5.232], [9.868, 6.348, 11.523], [9.2, 8.319, 5.849], [1.611, 8.582, 8.973], [8.0, 7.351, 5.243], [5.464, 0.742, 9.847], [5.835, 0.018, 8.49], [6.397, 7.29, 10.874], [1.862, 1.843, 8.749], [3.276, 1.653, 5.603], [4.386, 8.109, 8.865], [8.147, 2.065, 9.767], [3.24, 4.979, 9.01], [0.703, 4.917, 9.614], [1.352, 9.216, 13.512], [9.298, 3.834, 10.873], [1.816, 7.171, 9.752], [7.012, 6.582, 7.52], [9.819, 5.338, 10.344], [3.934, 6.487, 6.141], [3.152, 9.134, 9.127], [9.583, 1.3, 7.468], [5.411, 6.386, 5.447], [4.66, 1.943, 6.421], [0.157, 7.94, 5.2], [6.974, 6.236, 5.919], [9.021, 9.222, 11.639], [3.087, 1.788, 9.816], [1.944, 4.305, 12.734], [1.915, 0.639, 7.657], [9.534, 1.0, 5.865], [1.792, 3.168, 7.786], [2.84, 7.321, 5.282], [8.152, 7.243, 8.48], [7.395, 0.229, 8.084], [2.162, 9.77, 5.396], [4.149, 7.168, 7.583], [7.429, 4.682, 5.6], [3.195, 5.057, 6.366], [1.643, 8.293, 5.779], [8.225, 8.405, 14.056], [4.902, 7.311, 10.182], [9.048, 9.944, 5.598], [7.467, 2.858, 7.514], [1.232, 9.478, 11.899], [6.187, 2.679, 14.324], [7.78, 9.235, 12.718], [4.41, 3.12, 7.511], [1.981, 0.748, 6.012], [4.46, 1.678, 10.739], [0.54, 2.114, 9.603], [5.657, 8.956, 8.408], [4.366, 1.012, 12.185], [7.337, 3.072, 5.906], [9.196, 7.953, 7.452], [1.437, 8.235, 7.376], [10.389, 9.944, 11.149], [7.64, 5.976, 19.269], [0.704, 8.529, 19.777], [2.594, 0.658, 23.021], [0.842, 7.057, 23.446], [1.237, 5.114, 13.943], [2.598, 9.905, 21.437], [9.655, 8.935, 17.529], [6.095, 9.912, 21.434], [9.594, 0.659, 23.019], [6.095, 7.385, 21.634], [9.645, 9.747, 19.36], [6.094, 0.662, 23.018], [4.972, 6.073, 18.761], [1.676, 8.882, 16.27], [6.094, 2.135, 21.628], [6.062, 4.52, 19.257], [7.846, 8.499, 21.917], [7.845, 4.616, 23.39], [6.094, 5.911, 23.022], [0.846, 3.244, 21.919], [4.346, 4.616, 23.394], [1.112, 0.395, 19.01], [7.56, 3.434, 15.714], [10.831, 2.023, 18.227], [4.005, 7.709, 16.051], [10.754, 5.782, 18.45], [7.044, 5.236, 14.672], [7.875, 8.787, 19.795], [0.845, 4.614, 23.391], [9.595, 7.38, 21.625], [9.453, 3.945, 14.988], [7.848, 7.059, 23.444], [3.642, 1.048, 15.062], [7.846, 3.249, 21.917], [2.595, 7.377, 21.631], [9.928, 6.582, 16.049], [4.344, 8.497, 21.921], [10.678, 4.75, 16.442], [7.845, 9.867, 23.392], [0.843, 9.864, 23.388], [9.013, 1.04, 18.719], [2.595, 2.128, 21.63], [3.735, 10.344, 17.851], [4.534, 8.633, 19.838], [4.343, 7.057, 23.449], [2.708, 9.374, 19.267], [9.596, 2.13, 21.63], [9.301, 3.723, 17.598], [4.445, 3.458, 19.706], [3.595, 9.676, 16.004], [4.344, 3.248, 21.919], [2.581, 6.97, 14.817], [1.907, 5.994, 16.457], [0.717, 7.608, 17.468], [2.594, 5.908, 23.023], [6.094, 4.663, 21.436], [4.344, 1.808, 23.445], [4.346, 9.866, 23.394], [5.403, 0.864, 13.923], [7.844, 1.809, 23.443], [9.592, 9.908, 21.434], [0.584, 3.439, 19.737], [6.243, 7.694, 19.086], [9.596, 4.657, 21.433], [0.845, 1.806, 23.449], [6.442, 3.608, 17.419], [9.296, 4.757, 19.376], [6.573, 8.288, 17.325], [9.594, 5.91, 23.017], [7.757, 3.312, 19.792], [0.846, 8.494, 21.916], [2.597, 4.656, 21.438], [5.164, 3.151, 10.857], [1.634, 2.026, 14.828], [1.577, 3.356, 17.062], [10.603, 1.319, 16.368], [2.493, 7.524, 18.52], [9.18, 10.21, 15.681], [2.674, 5.147, 18.914], [6.805, 1.453, 18.4], [5.486, 9.738, 15.044], [5.285, 4.49, 13.097], [4.194, 6.232, 13.924], [6.644, 5.746, 11.295], [7.615, 1.437, 16.242], [9.401, 6.197, 13.812], [10.018, 1.013, 11.506], [3.154, 3.461, 13.351], [6.942, 3.984, 9.741], [2.898, 9.015, 13.962], [6.095, 7.438, 15.27], [7.224, 0.181, 13.113]]}, "notes_on_the_results": {"known_limit": "Where our DFT code holds a lanthanide's 4f shell in the core, it uses pslibrary's PAW files with an added f projector. That projector was set by agreement with VASP, so a repeat in VASP isn't wholly independent. "}, "run_times": ["melt and quench of 2 cells with the learned potential PET-MAD, 64 runs (164 atoms): 1,977 to 4,476 s each on 4 vCPUs (AMD EPYC, Intel Xeon).", "r²SCAN relaxation in our DFT code, 128 runs (164 atoms): 141 to 1,120 s each on 16 vCPUs (AMD EPYC, Intel Xeon).", "HSE06 single point in our DFT code, 4 runs (164 atoms): 504 to 854 s each on 16 vCPUs (AMD EPYC, Intel Xeon)."]}